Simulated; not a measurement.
{"property": "XPS core-level shifts at a defect", "host": "monoclinic HfO₂", "formula": "HfO2", "space_group": "P2_1/c", "defect": "Lu on a site of Hf next to an interstitial Li", "symbol": "Lu_Hf–Li_i(0)", "charge": 0, "series": ["Core-level shifts of Li in monoclinic HfO₂", "Core-level shifts of Lu in monoclinic HfO₂", "Core-level shifts of the host's atoms around a guest on a site of Hf next to an interstitial Li in monoclinic HfO₂"], "method": "Every value is calculated by DFT, and not measured, in the plane-wave PAW program VASP 6.6.1. The cell has 144 sites, on a lattice from r²SCAN in our DFT code, with one mean-value k-point, a cutoff of 410 eV, a finer grid for the density than usual and the PAW files Hf_sv_GW, Li_GW, Lu and O. The start is the lowest state of this charge in an earlier search of many sites, shapes and spins, in r²SCAN and HSE06. Its relaxation is in the meta-GGA r²SCAN, as a closed shell. That state's bonds, charges and core levels are used to choose at most three atoms, within 5.5 Å of the defect. On that structure, r²SCAN, the screened hybrid HSE06 and the GGA PBEsol give each one's binding energy as the difference of two total energies (ΔSCF), without and with a whole core hole. Its electron leaves the cell, the valence electrons relax, and the atoms and the other core electrons are held. The hole has no spin, and there is no spin–orbit coupling. Such an energy holds a constant of the PAW file, so only its shift is given, from a reference in the same supercell. Our own code aligns each cell with the perfect one by its far atoms' core levels, and takes out the potential of a charged defect's images, as Kumagai and Oba's point charges (Phys. Rev. B 89, 195205) in the crystal's calculated static permittivity. Bader charges are from critic2, with the smooth valence density summed in the whole density's basins, so they can differ from all-electron ones. The warm-ups start from neutral atoms' density, which in a charged cell draws a harmless warning from VASP's mixer (BRMIX).", "definitions": "A positive shift is to a higher binding energy. It's that between two peaks of one sample, with one Fermi level, in the limit of few defects. A defect that moves the Fermi level also moves all the peaks together, which isn't counted. A charged defect's own potential is counted, with no screening by free carriers or by a nearby defect of the other sign. The initial-state part is from the Kohn–Sham core level in the ground state, and the screening part is the rest, which is negative where the electrons screen the hole better than at the reference. The final state is the one that an SCF with a closed shell reached, and there are no satellites, widths or intensities. Few atoms lie beside a dilute defect, so a shift doesn't show that its peak could be seen. A small v is a vacancy.", "lab_check": "This method missed its lab check, whose mark was a mean miss of 25%. On 36 shifts of a host's atom with one or two known bonds changed, r²SCAN's mean miss was 0.63 eV, or 56% of the measured shifts' mean size (59% in HSE06 and 52% in PBEsol). Of the 34 that were measured at 0.3 eV or more, it gave 33 the right sign and 1 almost no shift, but it gave the smaller shift of Si–H in silicon the wrong sign. All are lines of O, C, Si, Ge or As, so no metal's line was checked, and none was measured at a lone defect in a bulk crystal. They are of the same bond at a surface, at an interface or in a film, where its strain, screening and charge differ. Our shift was too large in 13 of the 14 where our defect was charged (mostly O–H), and too small in 15 of the 22 where it was neutral. On 6 shifts between two forms of a guest, mostly in heavily doped or implanted samples, r²SCAN's mean miss was 2.55 eV (89%), with every sign right. Most of that miss is from two shifts in SiO₂ between forms of opposite charge, which it made about 2.5 times too large.", "known_error": "In our tests in r²SCAN, a cell about twice as large moved 35 shifts at 16 charged defects by a mean 0.02 eV (1.5% of their mean size) and at most 0.08, and 12 shifts at 6 neutral ones by a mean 0.04 eV (6%) and at most 0.15, at a deep defect in silicon. A cutoff of 600 eV with harder PAW files for the light elements moved 20 shifts by a mean 0.01 eV (0.7%). Like atoms' core levels in the perfect cells differ by up to 0.04 eV, and mostly by under 0.01, so a shift of under 0.1 eV means little. Searching 61 defects again, with three times the random moves, found a lower state at 7 of their 183 stable charges (4%).", "lines": [{"line": "Li 1s", "atom": "Li1", "which": "the defect's own Li", "neighbours_in_r²SCAN": "5 O at 1.81 to 2.19 Å, 2 Hf at 2.44 to 2.83 Å and 1 Lu at 2.59 Å", "Bader_charge_in_r²SCAN_e": 0.83, "against": "the line of Li_Hf(-3) in the same crystal", "shift_eV": {"r²SCAN": 1.0, "HSE06": 0.96, "PBEsol": 0.85}, "agreement_between_methods": "The three methods agree on the sign. They span 0.15 eV, or 16% of their mean size.", "parts_in_r²SCAN_eV": {"initial_state": 1.7, "screening": -0.7}, "alignment_and_images_included_in_r²SCAN_eV": 0.65, "reference_sites_in_r²SCAN": [{"neighbours": "6 O at 1.94 to 2.52 Å", "Bader_charge_e": 0.89}]}, {"line": "Lu 4d", "atom": "Lu2", "which": "the defect's own Lu", "neighbours_in_r²SCAN": "7 O at 2.20 to 2.31 Å and 1 Li at 2.59 Å", "Bader_charge_in_r²SCAN_e": 2.18, "against": "the line of Lu_Hf(-1) in the same crystal", "shift_eV": {"r²SCAN": 0.32, "HSE06": 0.32, "PBEsol": 0.29}, "agreement_between_methods": "The three methods agree on the sign. They span 0.03 eV, or 10% of their mean size.", "parts_in_r²SCAN_eV": {"initial_state": 0.37, "screening": -0.05}, "alignment_and_images_included_in_r²SCAN_eV": 0.19, "reference_sites_in_r²SCAN": [{"neighbours": "7 O at 2.14 to 2.33 Å", "Bader_charge_e": 2.2}]}, {"line": "O 1s", "atom": "O3", "which": "the O whose bonds the defect changes most, or one of several such, which is on or near a site of its own, 1.8 Å from the nearest part of the defect", "neighbours_in_r²SCAN": "1 Li at 1.81 Å, 2 Hf at 2.05 to 2.12 Å and 1 Lu at 2.21 Å", "Bader_charge_in_r²SCAN_e": -1.36, "against": "the line of O on the same kind of site in the perfect crystal", "shift_eV": {"r²SCAN": -0.04, "HSE06": -0.05, "PBEsol": -0.03}, "shift_from_the_mean_line_of_all_its_sites_eV": {"r²SCAN": -0.29, "HSE06": -0.31, "PBEsol": -0.27}, "agreement_between_methods": "The three methods agree that it's within 0.1 eV of zero. They span 0.02 eV.", "parts_in_r²SCAN_eV": {"initial_state": -0.17, "screening": 0.13}, "alignment_and_images_included_in_r²SCAN_eV": -0.07, "reference_sites_in_r²SCAN": [{"share": 0.5, "neighbours": "4 Hf at 2.14 to 2.25 Å", "Bader_charge_e": -1.36, "shift_from_the_mean_eV": 0.24}, {"is_this_atom's": true, "share": 0.5, "neighbours": "3 Hf at 2.04 to 2.14 Å", "Bader_charge_e": -1.3, "shift_from_the_mean_eV": -0.24}]}], "structure_in_r²SCAN": {"shape": "One Li lies between the sites, with 5 O at 1.81 to 2.19 Å, 2 Hf at 2.44 to 2.83 Å and 1 Lu at 2.59 Å. One Lu lies on a 7-fold site of Hf, with 7 O at 2.20 to 2.31 Å and 1 Li at 2.59 Å. Those two atoms are 2.59 Å apart.", "largest_force_eV_per_Å": 0.03, "triplet_above_the_closed_shell_at_this_structure_and_k_point_eV": 4.7, "nearest_and_most_shifted_atoms": {"columns": "atom, x, y and z (Å from the defect's middle), Bader charge (e), and initial-state shift (eV; Hf 4f, Li 1s, Lu 4d and O 1s) from its own site in the perfect crystal, or for one of the defect's own atoms from its reference", "rows": ["Li1 -1.111 0.038 0.660 +0.83 +1.70", "Lu2 1.111 -0.038 -0.660 +2.18 +0.37", "O3 -0.224 1.531 0.142 -1.36 -0.17", "O4 -0.849 -1.056 -0.824 -1.36 -0.13", "O5 -2.930 0.954 1.059 -1.39 +0.18", "O6 -0.671 0.590 2.692 -1.34 +0.07", "O7 -1.187 -1.875 1.720 -1.34 +0.12", "O8 2.661 1.162 -1.652 -1.37 -0.22", "O9 1.662 -1.542 0.878 -1.37 -0.21", "O10 0.226 0.636 -2.583 -1.31 -0.23", "O11 2.137 -1.637 -1.830 -1.36 -0.08", "O12 2.159 1.062 1.083 -1.37 -0.20", "Hf13 -2.477 -0.506 2.607 +2.61 +0.04", "Hf14 -1.929 2.626 -0.154 +2.64 -0.06", "O15 -2.578 1.112 -1.548 -1.37 +0.00", "O16 -3.533 -1.515 0.876 -1.36 +0.04", "O17 -1.634 -1.129 4.399 -1.30 +0.18", "O18 -3.451 1.074 3.693 -1.36 +0.19", "O19 -3.986 -1.623 3.508 -1.35 +0.19"]}, "references": {"Li_Hf(-3)": "One Li lies on a 7-fold site of Hf, with 6 O at 1.94 to 2.52 Å.", "Lu_Hf(-1)": "One Lu lies on a 7-fold site of Hf, with 7 O at 2.14 to 2.33 Å."}, "primitive_cell_Å": ["5.1136 0.0000 -0.0068", "0.0000 5.1816 0.0000", "-0.8647 0.0000 5.2237"], "supercell_matrix": [[-1, 2, -1], [1, 2, 1], [2, -1, -1]], "nearest_image_Å": 12.4}, "run_times": ["r²SCAN relaxation in VASP, with core levels and a triplet's single point, 3 runs (144 to 145 atoms): 900 to 1,594 s each on 16 vCPUs (AMD EPYC, Intel Xeon).", "r²SCAN relaxation of the perfect cell in VASP, with core levels (144 atoms): 401 s on 16 vCPUs (AMD EPYC).", "r²SCAN single point in VASP, and its Bader charges in critic2, 4 runs (144 to 145 atoms): 291 to 600 s each on 16 vCPUs (AMD EPYC, Intel Xeon).", "r²SCAN single points without a core hole and with each, in VASP, from a semilocal warm-up, 4 runs (144 to 145 atoms): 375 to 2,455 s each on 16 vCPUs (AMD EPYC, Intel Xeon).", "HSE06 single point without a core hole, in VASP, from a semilocal warm-up, 4 runs (144 to 145 atoms): 1,545 to 2,091 s each on 16 vCPUs (AMD EPYC, Intel Xeon).", "HSE06 single point with a core hole, in VASP, from a semilocal warm-up, 7 runs (144 to 145 atoms): 1,078 to 2,982 s each on 16 vCPUs (AMD EPYC, Intel Xeon).", "PBEsol single points without a core hole and with each, in VASP, from a semilocal warm-up, 4 runs (144 to 145 atoms): 300 to 692 s each on 16 vCPUs (AMD EPYC, Intel Xeon).", "PBEsol single point without a core hole, in VASP, from a semilocal warm-up (144 atoms): 178 s on 16 vCPUs (AMD EPYC)."]}